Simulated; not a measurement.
{"molecule": "ZrF", "what": "How zirconium monofluoride ionises, takes up an electron and breaks into ions, in the gas", "formula": "FZr", "about": "Each species is calculated as one molecule in vacuum, in its lowest form found. Molecules are chosen to fill series, and some have never been made.", "series": ["The ions of MF, in the gas", "The ions of ZrX, in the gas", "The ions of ZrHₙF, in the gas", "The ions of ZrFₙ, in the gas", "The ions of ZrFClₙ, in the gas", "The ions of ZrF(NMe2)ₙ, in the gas", "The ions of ZrF(OH)ₙ, in the gas", "Ions by the loss of F from MF, in the gas", "Ions by the loss of X from ZrX, in the gas", "Ions by the loss of F from ZrHₙF, in the gas", "Ions by the loss of F from ZrFₙ, in the gas", "Ions by the loss of F from ZrFClₙ, in the gas", "Ions by the loss of F from ZrF(NMe2)ₙ, in the gas", "Ions by the loss of F from ZrF(OH)ₙ, in the gas"], "method": {"program": "PySCF 2.15.1, with density fitting. Our own code converges most of its orbitals, by direct minimisation, moves the atoms, and does some of its sums in a faster order.", "structures": "Relaxed in ωB97X-D3(BJ) and def2-TZVP (def2-SVP on C and H past 12 atoms), with core potentials beyond Kr, and with diffuse s and p functions for an anion. Differences of its forces gave the harmonic vibrations. Hirshfeld's charges and spins rest on spherical, spin-restricted Hartree–Fock atoms in their ground configurations, with fractional fillings.", "search": "A neutral's shapes, conformers and spins were searched with the learned potential OrbMol-v2, and then with DFT. Each ion was relaxed in its likely spins, first in def2-SVP, from the neutral's structure, from forms that the potential proposed and, with up to 8 atoms, from stretched and bent ones. It's the lowest form that any start reached, even if its bonds changed. Other isomers weren't searched for, and may lie lower.", "energies": "Differences of single points on those structures, with all electrons and scalar relativity (X2C), in x2c-TZVPPall with diffuse s, p and d functions (on H, x2c-TZVPall with a diffuse s). Each electronic state is the lowest found in ωB97X-D3(BJ), and the other methods start from it. Open shells are unrestricted, and so is a singlet where that was found to lower it. The main method is ωB97M-V, whose VV10 term is added after convergence, and B2GP-PLYP is a double hybrid. Each species has the spin that is lowest in ωB97M-V, unless all three other functionals put another lower. PBE0, and r²SCAN more so, tend to spread a hole or an extra electron too widely, which makes such ions too stable. An anion counts only if it holds its electron, in ωB97M-V and at its own structure, since the energy of one that doesn't depends on the basis.", "CCSD(T)": "On BHandHLYP's determinant of the same state, in x2c-QZVPPall with diffuse s to f functions (on H, x2c-TZVPPall with diffuse s and p). The empty orbitals are cut to the natural ones with fillings over about 10⁻⁴, and MP2 adds the rest. The valence is correlated, with the outer core of groups 1 to 12 and the filled d shell of groups 13 and 14. It isn't extrapolated to a complete basis.", "shared_terms": "Every method's value includes the same spin–orbit shift, from two-component X2C with Boettger's screening, in a split-valence basis, with 30% exact and 70% non-collinear Slater exchange, whose spin part is scaled where a transition metal's spin would otherwise change. In tests that scaling itself lowered a state by up to 0.14 eV (2% of an ionisation energy), and which states had it isn't recorded. The shift can also miss much of a degenerate level's lowering, which matters most in small radicals of heavy metals. Adiabatic values and thresholds are for 0 K, with the same unscaled zero-point energies. Vertical ones have none. An affinity is positive where the anion lies below the neutral.", "neutrals_whose_search_was_refined_in_PBE0-D3(BJ)_in_dft": ["ZrF"]}, "checks_against_measurements": ["On 24 measured vertical ionisation energies of transition metals' compounds (d⁰ and d¹⁰ halides and oxides, metallocenes and two carbonyls), ωB97M-V is off by a mean of 0.22 eV (2.3%), which passes the limit of 5% that was set beforehand, as do its trends. Its mean signed error is -0.7%, and its largest is 0.64 eV. Its differences between related molecules are 32% off, and 27 of the 30 that are clearly not zero have the right sign. The other methods' mean errors are PBE0-D3(BJ) 3.5% on 24, r²SCAN-D4 4.2% on 24, B2GP-PLYP-D3(BJ) 4.2% on 24, CCSD(T) 1.6% on 16.", "On 23 measured adiabatic ionisation energies of transition metals' compounds (small oxides, carbonyls, Cp compounds and three monofluorides), ωB97M-V is off by a mean of 0.22 eV (2.9%), which passes the limit of 5% that was set beforehand, as do its trends. It had no case like this one, so this counts as unchecked.", "On 36 measured adiabatic electron affinities of transition metals' compounds (mostly oxides and carbonyls, with only two halides), ωB97M-V is off by a mean of 0.20 eV (9.8%), which passes the limit of 12% that was set beforehand, as do its trends. It had no case like this one, so this counts as unchecked.", "On 14 measured vertical detachment energies (two thirds of them of metal halides' closed-shell anions), ωB97M-V is off by a mean of 0.13 eV (2.7%), but that is too few to judge. It gave no value for 1 more. Its mean signed error is -2.0%, and its largest is 0.22 eV. Its differences between related molecules are 17% off, and 5 of the 5 that are clearly not zero have the right sign. The other methods' mean errors are PBE0-D3(BJ) 11.1% on 14, r²SCAN-D4 15.0% on 14, B2GP-PLYP-D3(BJ) 5.4% on 14, CCSD(T) 1.2% on 14.", "On 16 measured thresholds of dissociative ionisation (of halomethanes, three hydrides and three carbonyls), ωB97M-V is off by a mean of 0.25 eV (2.1%), which passes the limit of 3% that was set beforehand, as do its trends. It had no case like this one, so this counts as unchecked.", "Vertical affinities and the other thresholds have no check of their own."], "check_of_the_search": "120 of these molecules, of up to 25 atoms, were drawn at random and calculated again from other starts, with twice the search. Of 63 main-group ones, 59 kept their ionisation energies and adiabatic affinity within 0.05 eV (about 0.5% of an ionisation energy), and in 1 a value changed by over 0.2 eV or only one search found the ion. Of 57 with a transition metal, 54 kept their ionisation energies and adiabatic affinity within 0.05 eV (about 0.5% of an ionisation energy), and in none a value changed by over 0.2 eV or only one search found the ion.", "check_in_a_second_code": "Psi4 1.11 repeated ωB97M-V's single points for 56 small molecules drawn at random, from its own first guess and with no search for the electronic state. Of 99 adiabatic ionisation energies and affinities, 88 agree within 0.02 eV (about 0.2% of an ionisation energy, or 1% of an affinity), and 9 differ by over 0.1 eV. In 8 of those Psi4's total energies are the higher, as they would be if it stopped in a higher state. The median difference is 0.3 meV. ", "doubts": ["One determinant may give only part of the spin–orbit lowering of the free Zr, so thresholds that produce it may be too high.", "One determinant may give only part of the spin–orbit lowering of the free Zr⁺, so thresholds that produce it may be too high.", "One determinant may give only part of the spin–orbit lowering of the free Zr⁻, so thresholds that produce it may be too high.", "Some of these results are doubtful; see the notes after them."], "ionisation": {"vertical_ionisation_energy": {"eV": {"ωB97M-V": 6.75, "PBE0-D3(BJ)": 6.58, "r²SCAN-D4": 6.65, "B2GP-PLYP-D3(BJ)": 6.72, "CCSD(T)": 6.92}, "agreement": "They agree on its sign, and span 0.34 eV (5% of ωB97M-V's).", "of_which_eV": {"spin–orbit": 0.03}}, "adiabatic_ionisation_energy": {"eV": {"ωB97M-V": 6.77, "PBE0-D3(BJ)": 6.55, "r²SCAN-D4": 6.65, "B2GP-PLYP-D3(BJ)": 6.7, "CCSD(T)": 6.9}, "agreement": "They agree on its sign, and span 0.35 eV (5% of ωB97M-V's).", "of_which_eV": {"zero-point": 0.0, "spin–orbit": 0.03}}, "the_ion's_relaxation_from_the_neutral's_structure_in_ωB97M-V_eV": 0.02, "the_orbital_that_is_emptied_in_ωB97M-V": {"percent_on": {"Zr 5s": 87, "Zr 4d": 8, "beyond the free atoms' filled and partly filled shells": 4}, "rms_radius_Å": 2.0, "without_that_electron_it_is_a": "triplet"}}, "attachment": {"vertical_electron_affinity": {"eV": {"ωB97M-V": 0.71, "PBE0-D3(BJ)": 0.96, "r²SCAN-D4": 0.79, "B2GP-PLYP-D3(BJ)": 0.64, "CCSD(T)": 0.72}, "agreement": "They agree on its sign, and span 0.32 eV (45% of ωB97M-V's).", "of_which_eV": {"spin–orbit": -0.03}}, "adiabatic_electron_affinity": {"eV": {"ωB97M-V": 0.78, "PBE0-D3(BJ)": 0.99, "r²SCAN-D4": 0.85, "B2GP-PLYP-D3(BJ)": 0.71, "CCSD(T)": 0.78}, "agreement": "They agree on its sign, and span 0.28 eV (36% of ωB97M-V's).", "of_which_eV": {"zero-point": 0.01, "spin–orbit": -0.03}}, "anion's_vertical_detachment_energy": {"eV": {"ωB97M-V": 0.88, "PBE0-D3(BJ)": 1.02, "r²SCAN-D4": 0.93, "B2GP-PLYP-D3(BJ)": 0.82, "CCSD(T)": 0.88}, "agreement": "They agree on its sign, and span 0.20 eV (23% of ωB97M-V's).", "of_which_eV": {"spin–orbit": -0.04}}, "the_ion's_relaxation_from_the_neutral's_structure_in_ωB97M-V_eV": -0.06, "the_extra_electron's_orbital_in_the_relaxed_anion_in_ωB97M-V": {"percent_on": {"Zr 4d": 93}, "rms_radius_Å": 1.5, "without_that_electron_it_is_a": "doublet"}}, "breaking": {"a_threshold_is": "The least energy that an electron has to bring, for two parts at rest in their lowest forms. An ion can appear later than that, since no barrier or rate of breaking is calculated, and attachment happens only at the molecule's resonances, which aren't calculated either. A negative threshold means that the step gives out energy. To break a bond into neutrals or an ion pair, an electron usually has to excite the molecule first, which can take several eV more than the energy given. Only the breaks that are listed were calculated, and another, such as one within a ligand or the loss of H2 or HX, may need less.", "breaks": [{"parts": [{"species": "Zr", "name": "zirconium atom", "spins": {"Zr": "triplet", "Zr⁺": "quartet", "Zr⁻": "quartet"}, "in_ωB97M-V_eV": {"adiabatic ionisation energy": 6.56, "adiabatic electron affinity": 0.29}}, {"species": "F", "name": "fluorine atom", "spins": {"F": "doublet", "F⁺": "triplet", "F⁻": "singlet"}, "in_ωB97M-V_eV": {"adiabatic ionisation energy": 17.43, "adiabatic electron affinity": 3.34}}], "thresholds": [{"bond dissociation energy at 0 K": "ZrF → Zr + F", "eV": {"ωB97M-V": 6.36, "PBE0-D3(BJ)": 6.28, "r²SCAN-D4": 6.49, "B2GP-PLYP-D3(BJ)": 6.3, "CCSD(T)": 6.43}, "agreement": "They agree on its sign, and span 0.21 eV (3% of ωB97M-V's).", "of_which_eV": {"zero-point": -0.04, "spin–orbit": -0.01}}, {"dissociative ionisation": "e⁻ + ZrF → Zr⁺ + F + 2 e⁻", "eV": {"ωB97M-V": 12.92, "PBE0-D3(BJ)": 12.6, "r²SCAN-D4": 12.85, "B2GP-PLYP-D3(BJ)": 12.82, "CCSD(T)": 13.06}, "agreement": "They agree on its sign, and span 0.46 eV (4% of ωB97M-V's).", "of_which_eV": {"zero-point": -0.04, "spin–orbit": 0.03}, "dissociation_energy_of_ZrF⁺_into_these_in_ωB97M-V_eV": 6.15}, {"dissociative ionisation": "e⁻ + ZrF → Zr + F⁺ + 2 e⁻", "eV": {"ωB97M-V": 23.79, "PBE0-D3(BJ)": 23.71, "r²SCAN-D4": 24.02, "B2GP-PLYP-D3(BJ)": 23.67, "CCSD(T)": 23.76}, "agreement": "They agree on its sign, and span 0.35 eV (1% of ωB97M-V's).", "of_which_eV": {"zero-point": -0.04, "spin–orbit": -0.01}, "dissociation_energy_of_ZrF⁺_into_these_in_ωB97M-V_eV": 17.02}, {"dissociative attachment": "e⁻ + ZrF → Zr⁻ + F", "eV": {"ωB97M-V": 6.07, "PBE0-D3(BJ)": 5.67, "r²SCAN-D4": 5.82, "B2GP-PLYP-D3(BJ)": 6.11, "CCSD(T)": 6.12}, "agreement": "They agree on its sign, and span 0.45 eV (7% of ωB97M-V's).", "of_which_eV": {"zero-point": -0.04, "spin–orbit": 0.03}, "dissociation_energy_of_ZrF⁻_into_these_in_ωB97M-V_eV": 6.85}, {"dissociative attachment": "e⁻ + ZrF → Zr + F⁻", "eV": {"ωB97M-V": 3.02, "PBE0-D3(BJ)": 3.06, "r²SCAN-D4": 3.21, "B2GP-PLYP-D3(BJ)": 2.95, "CCSD(T)": 3.09}, "agreement": "They agree on its sign, and span 0.26 eV (9% of ωB97M-V's).", "of_which_eV": {"zero-point": -0.04, "spin–orbit": -0.01}, "dissociation_energy_of_ZrF⁻_into_these_in_ωB97M-V_eV": 3.81}, {"ion pair": "e⁻ + ZrF → Zr⁺ + F⁻ + e⁻", "eV": {"ωB97M-V": 9.58, "PBE0-D3(BJ)": 9.38, "r²SCAN-D4": 9.56, "B2GP-PLYP-D3(BJ)": 9.47, "CCSD(T)": 9.72}, "agreement": "They agree on its sign, and span 0.34 eV (4% of ωB97M-V's).", "of_which_eV": {"zero-point": -0.04, "spin–orbit": 0.03}}]}], "notes": ["In ωB97M-V the lowest dissociative ionisation here is e⁻ + ZrF → Zr⁺ + F + 2 e⁻, at 12.92 eV. It's the lowest in the other methods too.", "In ωB97M-V the lowest dissociative attachment here is e⁻ + ZrF → Zr + F⁻, at 3.02 eV. It's the lowest in the other methods too."]}, "structures": [{"species": "ZrF", "spin": "doublet", "⟨S²⟩_in_ωB97M-V": 0.77, "spins_relaxed": ["doublet", "quartet"], "electronic_energies_of_other_low_spins_over_this_one_eV": {"quartet": {"ωB97M-V": 0.16, "PBE0-D3(BJ)": -0.18, "r²SCAN-D4": -0.1, "B2GP-PLYP-D3(BJ)": 0.2}}, "in_ωB97X-D3(BJ)": {"parts": [{"part": "Zr", "count": 1, "Hirshfeld_charge_e": 0.25, "Hirshfeld_spin": 1.0}, {"part": "F", "count": 1, "distances_Å": {"Zr–F": 1.863}, "Hirshfeld_charge_e": -0.25, "Hirshfeld_spin": 0.0}], "zero_point_energy_eV": 0.043, "harmonic_wavenumbers_cm⁻¹": "696", "atoms_Å": "Zr 0.000 0.000 0.000; F -1.429 0.580 1.046"}}, {"species": "ZrF⁺", "spin": "triplet", "⟨S²⟩_in_ωB97M-V": 2.0, "spins_relaxed": ["singlet", "triplet"], "electronic_energies_of_other_low_spins_over_this_one_eV": {"singlet": {"ωB97M-V": 0.16, "PBE0-D3(BJ)": 0.22, "r²SCAN-D4": 0.21, "B2GP-PLYP-D3(BJ)": 0.23, "note": "This is a mixture of spins (⟨S²⟩ is 0.95 in ωB97M-V), so the pure singlet's gap may differ much. It's probably about twice as large."}}, "starts_relaxed": {"by DFT": 8}, "in_ωB97X-D3(BJ)": {"parts": [{"part": "Zr", "count": 1, "Hirshfeld_charge_e": 1.17, "Hirshfeld_spin": 1.99}, {"part": "F", "count": 1, "distances_Å": {"Zr–F": 1.828}, "Hirshfeld_charge_e": -0.17, "Hirshfeld_spin": 0.01}], "zero_point_energy_eV": 0.046, "harmonic_wavenumbers_cm⁻¹": "747", "atoms_Å": "Zr 0.000 0.000 0.000; F -1.402 0.613 1.000"}}, {"species": "ZrF⁻", "spin": "triplet", "⟨S²⟩_in_ωB97M-V": 2.03, "spins_relaxed": ["singlet", "triplet", "quintet"], "electronic_energies_of_other_low_spins_over_this_one_eV": {"singlet": {"ωB97M-V": 0.31, "PBE0-D3(BJ)": 0.25, "r²SCAN-D4": 0.14, "B2GP-PLYP-D3(BJ)": 0.23, "note": "This is a mixture of spins (⟨S²⟩ is 1.03 in ωB97M-V), so the pure singlet's gap may differ much. It's probably about twice as large."}}, "starts_relaxed": {"by DFT": 9}, "in_ωB97X-D3(BJ)": {"parts": [{"part": "Zr", "count": 1, "Hirshfeld_charge_e": -0.65, "Hirshfeld_spin": 1.98}, {"part": "F", "count": 1, "distances_Å": {"Zr–F": 1.956}, "Hirshfeld_charge_e": -0.35, "Hirshfeld_spin": 0.02}], "zero_point_energy_eV": 0.034, "harmonic_wavenumbers_cm⁻¹": "542", "atoms_Å": "Zr 0.000 0.000 0.000; F -1.458 0.621 1.147"}}], "notes_on_the_results": {"doubts": ["The methods disagree on the spin of ZrF: the quartet is lower in PBE0-D3(BJ) and r²SCAN-D4, by up to 0.18 eV. The relaxed ZrF is taken as the doublet in every method.", "In the reference determinant of B2GP-PLYP-D3(BJ), ZrF is a mixture of spins (⟨S²⟩ is 0.92, against 0.75 for a pure doublet), which makes B2GP-PLYP-D3(BJ) less sure.", "In the reference determinant of B2GP-PLYP-D3(BJ), ZrF⁻ is a mixture of spins (⟨S²⟩ is 2.21, against 2.00 for a pure triplet), which makes B2GP-PLYP-D3(BJ) less sure.", "In the reference determinant of B2GP-PLYP-D3(BJ), ZrF⁻ at the neutral's structure is a mixture of spins (⟨S²⟩ is 2.22, against 2.00 for a pure triplet), which makes B2GP-PLYP-D3(BJ) less sure.", "In the reference determinant of B2GP-PLYP-D3(BJ), ZrF at the anion's structure is a mixture of spins (⟨S²⟩ is 1.13, against 0.75 for a pure doublet), which makes B2GP-PLYP-D3(BJ) less sure."]}, "run_times": ["ωB97X-D3(BJ) relaxations of a neutral species, with its vibrations, and its single points in four functionals and with spin–orbit coupling, and its ions at that structure, its Hartree–Fock orbitals and its dipole in small fields, in PySCF, 3 runs (1 to 2 atoms): 14 to 328 s each on 4 vCPUs (AMD EPYC, Intel Xeon).", "CCSD(T) in a quadruple-zeta basis, in PySCF, 9 runs (1 to 2 atoms): 7 to 180 s each on 4 vCPUs (AMD EPYC, Intel Xeon).", "ωB97X-D3(BJ) relaxations of a cation, with its vibrations, and its single points in four functionals and with spin–orbit coupling, in PySCF, 3 runs (1 to 2 atoms): 10 to 104 s each on 4 vCPUs (AMD EPYC, Intel Xeon).", "ωB97X-D3(BJ) relaxations of an anion, with its vibrations, and its single points in four functionals and with spin–orbit coupling, in PySCF, 3 runs (1 to 2 atoms): 13 to 247 s each on 4 vCPUs (AMD EPYC, Intel Xeon)."]}